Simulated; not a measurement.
{"formula": "GdNi", "space_group": "Cmcm", "property": "magnetic ground state among collinear orders", "method": {"name": "r²SCAN", "program": "dft", "known_error": "On compounds whose moments are Gd's in our tests, it told rightly whether a magnet has a net moment or is an antiferromagnet in 74 of 88, and gave a net moment to 14 of the 68 antiferromagnets. Its competing phases and elements may have used one too. Put on one zero, their energies agreed within 0.13 meV per atom in nine of ten, but about one magnetic run in fifty ended in another state."}, "notes": ["The moments are spins alone, and a site's is that within a sphere whose radius is about 0.4 of its atom's shortest bond.", "The polarisation is averaged over about 0.1 eV.", "In our tests r²SCAN made most magnetic metals' net moments too large, a few by over half. A weak moment can be several times too large, and even a large one may not be real."], "caution": "Some of these results are doubtful; see the notes after them.", "values": {"magnetic_order": "ferromagnetic", "kind_of_order_is_decided_in_this_method": true, "net_moment_μB_per_formula_unit": 7.44, "magnetisation_T": 2.13, "site_moments_μB": {"Gd": 7.16, "Ni": -0.17}, "spin_polarisation_at_fermi_level_percent": 12, "list_of_orders": [{"order": "parallel spins", "energy_meV_per_magnetic_atom": 0}, {"order": "spins opposed in all of the Gd–Gd pairs at 3.56 Å, half at 3.63 Å and all at 3.78 Å", "energy_meV_per_magnetic_atom": 10.2}, {"order": "spins opposed in 1/4 of the Gd–Gd pairs at 3.56 Å, 1/4 at 3.63 Å and none at 3.78 Å", "energy_meV_per_magnetic_atom": 18.4}, {"order": "spins opposed in half of the Gd–Gd pairs at 3.56 Å, half at 3.63 Å and all at 3.78 Å", "energy_meV_per_magnetic_atom": 18.8}]}, "measured": ["The measured magnetic order is ferrimagnetic, with small Ni moments opposite to those of Gd, at 25 K, by x-ray magnetic circular dichroism, on a polycrystal (Chuang et al., Physical Review B, 2020).", "The measured net moment is 7.2 μB per formula unit (quoted by Chuang et al., Physical Review B, 2020).", "The measured ordered moment of its Ni atoms is about 0.12 μB, spin and orbital parts together, opposite to the Gd moments, at 25 K, by x-ray magnetic circular dichroism, on a polycrystal (Chuang et al., Physical Review B, 2020).", "A real order can be non-collinear, or repeat over a longer distance than any of the few arrangements that are calculated.", "A measured moment includes the orbital part, which a calculation without spin–orbit coupling leaves out.", "An ordered moment that is measured by neutrons includes the orbital part, and in an antiferromagnet is lowered by zero-point fluctuations of the spins, while a calculated one is the spin within a sphere.", "Measured: net moment 3.6 μB/atom.", "Measured: ordered moment 0.11 μB (orthorhombic CrB type, for Ni, 25 K, Ni L2).", "Measured: saturation moment per atom 3.7 μB (bulk magnetization).", "Measured: saturation moment per atom 3.6 μB (orthorhombic CrB type, earlier magnetization measurement)."], "structure": {"cell": {"a": 3.773, "b": 10.36, "c": 4.166}, "sites": [["Gd", "4c", 0, 0.1393, 0.25], ["Ni", "4c", 0, 0.4311, 0.25]], "relaxed_in": "r²SCAN", "starting_structure": "a measured one from the Crystallography Open Database"}, "ground_state": {"method": "r²SCAN", "program": "dft", "energy_above_hull_meV_per_atom": 0}, "notes_on_the_results": {"notes": ["By their coarse meshes of k-points, the list's energies can be several meV off.", "This is the lowest state found from ten collinear starts. The list's distances and energies, per Gd, are from rougher runs with fewer k-points, on the structure relaxed from parallel spins. With the two compared states relaxed and with the full k-points, the best other state lies 9.1 meV per Gd higher. The list leaves out further states, from +21 up."]}}